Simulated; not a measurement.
{"formula": "Hf2N2Se", "space_group": "P6_3/mmc", "property": "point defect", "of": {"defect": "S on N's site"}, "method": {"name": "HSE06 supercell at one k-point, with the atoms held where r²SCAN left them after a search in PBEsol, and corrected for its size", "program": "VASP 6.6.1, with our DFT code for the band gap and the permittivities, and pydefect 0.10.1 for the correction"}, "notes": ["Charges from +1 to −1 were calculated, in a supercell of 70 atoms whose images lie 9.6 Å apart. There, at one mean-value k-point, away from Γ, VASP relaxed ten defect structures with PBEsol, and then, with r²SCAN, the best at each charge that the defect held. A relaxation stops, often at its first step in the second functional, once it is predicted to gain under 4 meV more in the first or 8 meV in the second, and that gain is counted. One that runs out of steps may have up to 50 meV left. The size correction (after Kumagai and Oba) uses a static permittivity of 18 to 28 by axis.", "Only the nearest neighbours are listed, so longer bonds may be left out.", "A shallow level's depth isn't the hybrid's own, since the model takes its mass and permittivity from the study in r²SCAN."], "caution": "Some of these results are doubtful; see the notes after them.", "structure": {"cell": {"a": 3.616, "c": 13.185}, "sites": [["Hf", "4f", "1/3", "2/3", 0.0981], ["N", "4f", "1/3", "2/3", 0.5659], ["Se", "2b", 0, 0, 0.25]], "relaxed_in": "r²SCAN", "starting_structure": "a calculated one from the Open Quantum Materials Database"}, "values": {"host_band_gap_eV": 1.47, "stable_charges": [1, 0], "transition_levels": [{"charges": "+1/0", "above_valence_band_eV": 1.46, "below_conduction_band_eV": 0.01, "kind": "shallow donor"}]}, "ground_state": {"method": "r²SCAN", "program": "our DFT code", "energy_above_hull_meV_per_atom": 0, "magnetic_order": "none"}, "notes_on_the_results": {"notes": ["VASP then ran HSE06 on two of the defect's structures and on the perfect cell, with the atoms held. Those are the states that were stable in r²SCAN or might become so, and the hybrid hasn't tested any other charge. The valence-band top is the perfect cell's highest level, moved by r²SCAN's step from its k-point to the true top, and the gap of 1.5 eV is HSE06's by our DFT code. These values leave out spin–orbit coupling, which narrows the ground state's gap by 0.04 eV.", "As the Fermi level rises through the gap, the defect's charge goes from +1 to 0. (+1/0) is shallow: no deeper state of its electron was found, and a hydrogen-like model with a calculated band mass of 0.43 free-electron masses binds it by roughly 0.014 eV. No negative state was found to be stable in the gap.", "Counting from the valence-band top, the study from r²SCAN's energies, in the same gap, has (+1/0) shallow, about 0.014 eV from the conduction-band bottom by a hydrogen-like model.", "At a charge of +1, it has 4 Hf at 2.39 to 2.48 Å and 3 N at 2.81 Å, where N had 4 Hf at 2.13 to 2.16 Å and 3 N at 2.72 Å.", "At a charge of −1 the extra electrons spread widely from each of the search's usual starting structures that settled in PBEsol, whose conduction band lies too low. So four distorted starting structures were relaxed again at a k-point where that band lies 0.94 eV higher. None gave a settled structure with those electrons localised in the gap. A DX centre isn't ruled out.", "The remaining notes are on the crystal's structure and ground state.", "An estimate puts this formula's other structure higher. It rests on a stored DFT result in VASP's r²SCAN+rVV10, shifted by a fit to the scale of our DFT code's r²SCAN. Only the shift depends on a structure that a learned potential relaxed.", "At its size, the gap in r²SCAN is typically 20 to 40% too narrow, by our tests, and can be under half the real one."], "on_the_method": {"known_error": "Twenty donors' levels were 0.13 eV from measured ones on average, but the eight deeper than 0.1 eV were 0.3 off and the worst 1.2."}}, "run_times": {"this_property": ["Our DFT code, r²SCAN single point (10 atoms, 98 k-points): 5 s on 4 vCPUs (AMD EPYC).", "Our DFT code, HSE06 single point with band energies (10 atoms, 128 k-points, bands at 1 k-point): 47 s on 16 vCPUs (AMD EPYC).", "Our DFT code, r²SCAN single point with band energies (10 atoms, 192 k-points, bands at 4 k-points): 5 s on 4 vCPUs (AMD EPYC).", "Our DFT code, r²SCAN DFPT Γ-point phonons, permittivity and Born charges with their ground state (10 atoms, 128 k-points, further k-points of its own for the field's response): 25 s on 16 vCPUs (AMD EPYC).", "pydefect, finite-size charge corrections, 12 runs: 2 to 4 s each on 4 vCPUs, summing to 31 s.", "Its runs, timed or not, include those on the perfect crystal, and the semilocal search for the defect's structures."]}}